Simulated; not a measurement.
{"formula": "Ag2CuP4O12", "space_group": "C2/c", "property": "magnetic ground state among collinear orders", "method": {"name": "r²SCAN+U (U = 3 eV on Cu)", "program": "dft", "known_error": "It can choose the wrong order, or give one to a crystal that really has none, and on three antiferromagnets of divalent Cu in our tests, r²SCAN with a U made the strongest coupling 1.3 to 1.9 times the measured one. Its competing phases and elements may have used one too. Put on one zero, their energies agreed within 0.13 meV per atom in nine of ten, but about one magnetic run in fifty ended in another state."}, "notes": ["The moments are spins alone, and a site's is that within a sphere whose radius is about 0.4 of its atom's shortest bond.", "A label such as O4 counts that element's sites, in the structure's order.", "In our tests on ten oxides and oxychlorides of divalent Cu, the gap in r²SCAN with a U missed measured ones by 0.4 eV on average, and was from 1.0 too narrow to 0.4 too wide.", "Where Cu is beyond divalent, the gap and the moments can be false: r²SCAN with a U gave both to LaCuO₃, whose films are paramagnetic metals (Wang et al., arXiv:2504.07369, 2025)."], "caution": "Some of these results are doubtful; see the notes after them.", "structure": {"cell": {"a": 9.57, "b": 13.157, "c": 7.773, "beta": 95.61}, "sites": [["Ag", "8f", 0.1656, 0.1557, 0.1788], ["Cu", "4e", 0, 0.6387, 0.25], ["P", "8f", 0.1061, 0.1484, 0.6264], ["P", "8f", 0.1324, 0.4251, 0.1692], ["O", "4e", 0, 0.3762, 0.25], ["O", "4e", 0, 0.9017, 0.25], ["O", "8f", 0.0586, 0.1237, 0.4437], ["O", "8f", 0.1118, 0.4629, 0.6442], ["O", "8f", 0.1299, 0.2579, 0.6772], ["O", "8f", 0.1624, 0.3604, 0.0208], ["O", "8f", 0.2463, 0.0861, 0.6743]], "relaxed_in": "r²SCAN+U (U = 3 eV on Cu)", "starting_structure": "a calculated one from the Materials Project"}, "values": {"magnetic_order": "ferromagnetic", "kind_of_order_is_decided_in_this_method": false, "net_moment_μB_per_formula_unit": 1.0, "magnetisation_T": 0.048, "site_moments_μB": {"Cu": 0.77, "O4": 0.04, "O5": 0.04}}, "ground_state": {"method": "r²SCAN+U", "program": "dft", "energy_above_hull_meV_per_atom": 0}, "notes_on_the_results": {"notes": ["The lowest orders that were compared lie within 1 meV per magnetic atom of each other, so in this method the crystal would order only below about 10 K, if at all, unless other pairs of spins couple more strongly.", "The magnetic order is undecided, since the lowest states are too close to rank with confidence. One of them has opposed spins and no net moment, and the values are for another.", "This is the lowest state found from ten collinear starts. With the full k-points, and relaxed only where that promised a gain, the best other state, in which the share of Cu–Cu pairs that are opposed is all at 5.33 Å and all at 6.55 Å, lies within 0.1 meV per Cu of it.", "The electrons with a U may settle in several states, and this is the lowest that a search found in this cell."]}}